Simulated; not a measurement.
{"formula": "C6H6CoN8O4", "space_group": "C2/c", "property": "band gap and magnetic moments under pressure", "method": {"name": "r²SCAN+rVV10, from cells of slightly less and more volume with the shape and atoms relaxed, at 0 K", "program": "dft", "known_error": "In our tests of r²SCAN on nine mostly stiff crystals without moments, the gap's dE/d ln V was on average 1.0 eV from the measured one and its dE/dP 7 meV per GPa, though a soft crystal's error per GPa can be many times that, and those tests say nothing of a magnet's slopes."}, "notes": ["The remaining notes are on the crystal's structure and ground state.", "Without a U, the gap in r²SCAN+rVV10 of a compound with moments on an open d shell can be several times too narrow.", "r²SCAN+rVV10 can choose the wrong magnetic order, or give one to a crystal that really has none."], "caution": "Some of these results are doubtful; see the notes after them.", "values": {"gap_slope_with_pressure_meV_per_GPa": -33.0, "gap_slope_with_log_volume_eV": 0.84, "least_direct_gap_slope_with_log_volume_eV": 0.54, "log_moment_slope_with_log_volume": -0.02, "hydrostatic_bulk_modulus_GPa": 25.6}, "structure": {"cell": {"a": 14.333, "b": 8.017, "c": 9.486, "beta": 118.39}, "sites": [["Co", "4e", 0, 0.0452, 0.25], ["C", "8f", 0.0258, 0.2269, 0.5447], ["C", "8f", 0.0918, 0.3538, 0.6751], ["C", "8f", 0.2158, 0.1232, 0.2551], ["O", "8f", 0.0303, 0.1301, 0.9233], ["O", "8f", 0.0287, 0.2348, 0.415], ["N", "8f", 0.169, 0.4813, 0.0408], ["N", "8f", 0.1644, 0.0444, 0.3195], ["N", "8f", 0.1815, 0.4152, 0.6597], ["N", "8f", 0.2383, 0.0424, 0.9461], ["H", "8f", 0.0407, 0.4596, 0.6647], ["H", "8f", 0.1209, 0.2988, 0.7934], ["H", "8f", 0.1815, 0.1977, 0.1478]], "relaxed_in": "r²SCAN+rVV10", "starting_structure": "a measured one from the Crystallography Open Database"}, "ground_state": {"method": "r²SCAN+rVV10", "program": "dft", "energy_above_hull_meV_per_atom": 276, "band_gap_eV": 1.64, "magnetic_order": "ferromagnetic", "kind_of_order_is_decided_in_this_method": false}, "notes_on_the_results": {"notes": ["With 2% less and more volume (steps of 0.02 in ln V), and the shape and atoms relaxed, in the same magnetic order, the pressure changes by +0.57 and −0.45 GPa, which is a bulk modulus of 25.6 GPa. Each 1% of volume changes a by 0.05%, b by 0.89% and c by 0.09%, and the angles too.", "The r²SCAN+rVV10 gap changes by −18 meV when squeezed and by +16 meV when stretched, so dE/d ln V is 0.84 eV and dE/dP is −33.0 meV per GPa.", "The least direct gap changes by −12 meV when squeezed and by +9 meV when stretched, so its dE/d ln V is 0.54 eV and its dE/dP is −21.0 meV per GPa.", "The integral of the spin density's size, which is 0.12 μB per atom, changes by +0.05% when squeezed and by −0.05% when stretched, so d ln m/d ln V is −0.02. The net moment doesn't change.", "A slope of under 1 eV in the volume is within the method's error, so even its sign is unsure.", "The remaining notes are on the crystal's structure and ground state.", "The magnetic order is undecided, since the lowest states are too close to rank with confidence."]}, "run_times": {"this_property": ["r²SCAN+rVV10 relaxation in a fixed cell, 9 runs (50 atoms, 96 k-points, spin-polarised): from 79 s (4 steps) to 3.0 min (10 steps) on 16 vCPUs (AMD EPYC), summing to 20 min.", "r²SCAN+rVV10 single point with band energies, 3 runs (50 atoms, 96 k-points, spin-polarised): from 65 s (bands at 54 k-points) to 71 s (bands at 29 k-points) on 16 vCPUs (AMD EPYC), summing to 3.4 min.", "Together these used 6.3 vCPU-hours."]}}